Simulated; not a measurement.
{"formula": "Li3NbO4", "space_group": "I-43m", "property": "core-level binding energy in X-ray photoemission", "of": {"line": "O 1s"}, "method": {"name": "HSE06 without the valence electrons' spin–orbit coupling, with a core electron taken out of one atom in a supercell of 64 atoms, and the valence electrons relaxed (ΔSCF)", "program": "dft", "known_error": "In our tests without moments, this calculation in HSE06 missed 25 measured lines of B to Ti by 0.45 eV on average, mostly on the low side."}, "notes": ["The hole leaves the supercell charged. The DFT code adds 0.66 eV for its periodic images, with the electrons' permittivity of 3.7 that it gives in r²SCAN.", "Counted from the valence band's top, an energy tells as much of that top as of the atom's charge, and a spectrum that is counted from the Fermi level would lie higher.", "The sites of O are numbered as the structure lists them, and a value without a site is the mean over its atoms.", "The energies are the calculation's own, with no measured line to set their scale. In the supercell, the DFT code's search for a lower state of the electrons was off. Satellites, vibrations and surfaces are left out.", "The remaining notes are on the crystal's structure and ground state.", "In a wide-gap oxide of Ti, V, Nb, Ta, Mo or W, the gap in r²SCAN is typically 0 to 15% below the measured edge of absorption, by our tests."], "values": {"binding_energy_from_the_valence_band_top_eV": 526.33, "binding_energy_from_the_valence_band_top_by_site_eV": {"O1": 526.37, "O2": 526.32}, "counted_from": "the valence band's top"}, "structure": {"cell": {"a": 8.397}, "sites": [["Li", "24g", 0.1211, 0.1211, 0.3937], ["Nb", "8c", 0.3594, 0.3594, 0.3594], ["O", "8c", 0.1134, 0.1134, 0.1134], ["O", "24g", 0.123, 0.123, 0.6372]], "relaxed_in": "r²SCAN", "starting_structure": "a measured one from the Crystallography Open Database"}, "ground_state": {"method": "r²SCAN", "program": "dft", "energy_above_hull_meV_per_atom": 0, "magnetic_order": "none"}, "notes_on_the_results": {"notes": ["The same calculation in plain r²SCAN gives a mean of 527.71 eV. Part of that difference is the core's own, and alike in all of the element's crystals."]}, "run_times": {"this_property": ["HSE06 single point (32 atoms, 16 k-points): 26 s on 16 vCPUs (AMD EPYC).", "r²SCAN DFPT permittivity and Born charges with their ground state (32 atoms, 32 k-points, 32-point k-mesh for the density and further k-points of its own for the field's response): 12 s on 16 vCPUs (AMD EPYC).", "pydefect, image-charge correction: 1 s on 4 vCPUs (AMD EPYC).", "HSE06 ΔSCF core-level binding energy from a ground state and a spin-polarised core-hole run, 2 runs (64 atoms, 2×2×2 k-mesh): 5.4 to 10 min each on 16 vCPUs (AMD EPYC).", "r²SCAN single point (32 atoms, 16 k-points): 7 s on 4 vCPUs (AMD EPYC).", "r²SCAN ΔSCF core-level binding energy from a ground state and a spin-polarised core-hole run, 2 runs (64 atoms, 2×2×2 k-mesh): 24 to 30 s each on 16 vCPUs (AMD EPYC).", "Together these used 4.7 vCPU-hours."]}}